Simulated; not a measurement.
{"formula": "BeGeAs2", "space_group": "I-42d", "property": "band gap under pressure", "method": {"name": "r²SCAN, from cells of slightly less and more volume with the shape and atoms relaxed, at 0 K", "program": "dft", "known_error": "In our tests of r²SCAN on nine mostly stiff crystals without moments, the gap's dE/d ln V was on average 1.0 eV from the measured one and its dE/dP 7 meV per GPa, though a soft crystal's error per GPa can be many times that."}, "values": {"gap_slope_with_pressure_meV_per_GPa": -18.6, "gap_slope_with_log_volume_eV": 1.43, "least_direct_gap_slope_with_log_volume_eV": 1.64, "hydrostatic_bulk_modulus_GPa": 77.0}, "structure": {"cell": {"a": 5.399, "c": 10.85}, "sites": [["Be", "4a", 0, 0, 0], ["Ge", "4b", 0, 0, 0.5], ["As", "8d", 0.2217, 0.25, 0.125]], "relaxed_in": "r²SCAN", "starting_structure": "a calculated one from the Materials Project"}, "ground_state": {"method": "r²SCAN", "program": "dft", "energy_above_hull_meV_per_atom": 0, "band_gap_eV": 0.92, "magnetic_order": "none"}, "notes_on_the_results": {"notes": ["With 2% less and more volume (steps of 0.02 in ln V), and the shape and atoms relaxed, the pressure changes by +1.60 and −1.48 GPa, which is a bulk modulus of 77.0 GPa. Each 1% of volume changes a by 0.34% and c by 0.32%.", "The r²SCAN gap changes by −30 meV when squeezed and by +28 meV when stretched, so dE/d ln V is 1.43 eV and dE/dP is −18.6 meV per GPa.", "The least direct gap changes by −34 meV when squeezed and by +31 meV when stretched, so its dE/d ln V is 1.64 eV and its dE/dP is −21.2 meV per GPa.", "The remaining notes are on the crystal's structure and ground state.", "At its size, the gap in r²SCAN is typically 20 to 40% too narrow, by our tests, and can be under half the real one."]}, "run_times": {"this_property": ["r²SCAN relaxation in a fixed cell, 5 runs (8 atoms, 245 k-points): from 8 s (1 step) to 40 s (3 steps) on 4 vCPUs, summing to 1.8 min.", "r²SCAN single point with band energies, 3 runs (8 atoms, 147 k-points, bands at 43 k-points): 9 to 14 s each on 4 vCPUs, summing to 36 s.", "Together these used 9.6 vCPU-minutes."]}}